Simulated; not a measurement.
{"formula": "CaZr2TeO8", "space_group": "Cmmm", "property": "effective masses", "method": {"name": "r²SCAN without spin–orbit coupling or phonons, as the bare bands' conductivity masses, averaged over each edge's carriers at 300 K", "program": "The DFT code and BoltzTraP2 26.3.1", "known_error": "In our tests against HSE06 with spin–orbit coupling, r²SCAN's mean masses were 8% off for the electrons of 12 semiconductors and 13% off for the holes of nine, which were mostly too light."}, "notes": ["A carrier's mass is the harmonic mean over directions.", "The distance to the next band is the least at one k-point, among the states within 0.1 eV of the edge.", "Coordinates of k are in the reciprocal axes of the conventional cell.", "The remaining notes are on the crystal's structure and ground state.", "The gap in r²SCAN is typically 20 to 30% too narrow, by our tests."], "structure": {"cell": {"a": 6.759, "b": 6.889, "c": 6.605}, "sites": [["Ca", "2a", 0, 0, 0], ["Zr", "4l", 0, 0.5, 0.2442], ["Te", "2d", 0, 0, 0.5], ["O", "4i", 0, 0.3204, 0], ["O", "4j", 0, 0.285, 0.5], ["O", "8o", 0.195, 0, 0.2894]], "relaxed_in": "r²SCAN", "starting_structure": "a calculated one from the Alexandria database"}, "values": {"electron_mass_mₑ": 0.8, "electron_masses_by_direction_mₑ": {"along a": 0.45, "along b": 0.69, "along c": 14}, "electron_density_of_states_mass_mₑ": 1.4, "effective_density_of_conduction_states_at_300_K_per_cm3": 4.2e+19, "conduction_bottom_at": "zone-boundary point k = (0, 1, 0.5)", "distance_to_the_next_conduction_band_eV": 1.69, "hole_mass_mₑ": 2.4, "hole_masses_by_direction_mₑ": {"along a": 2.1, "along c": 2.5, "along b": 2.8}, "hole_density_of_states_mass_mₑ": 2.3, "effective_density_of_valence_states_at_300_K_per_cm3": 9e+19, "valence_top_at": "Γ", "distance_to_the_next_valence_band_eV": 0.5}, "ground_state": {"method": "r²SCAN", "program": "dft", "energy_above_hull_meV_per_atom": 63, "magnetic_order": "none"}, "run_times": {"this_property": ["r²SCAN single point with band energies (12 atoms, 72 k-points, bands at 75 k-points): 17 s on 4 vCPUs (AMD EPYC).", "r²SCAN single point with band energies, 4 runs (12 atoms, 72 k-points): from 7 s (bands at 213 k-points) to 11 s (bands at 320 k-points) on 16 vCPUs (AMD EPYC), summing to 39 s.", "BoltzTraP2, band interpolation and Boltzmann transport (12 atoms, 3 bands, 488 irreducible k-points): 5 s on 4 vCPUs (Intel Xeon).", "Together these used 12 vCPU-minutes."]}}